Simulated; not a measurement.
{"material": "Ti(0001) on YAlO₃(100) (orthorhombic perovskite structure)", "family": "metal films on ceramics with which they would react", "design": {"metal": "Ti(0001)", "substrate": "YAlO3(100)"}, "interface": "Ti(0001) on YAlO₃(100) (orthorhombic perovskite structure)", "metal_structure": "hcp", "model": "A clean film on a clean face, at 0 K. It is strained to a common cell with at least six of its atoms to a layer, and never to a smaller one or a multiple of that, even where the two lattices match, so it usually meets the face at many different sites. The work of adhesion is the work to part them, or twice the metal's surface energy if that is less. The contact angle follows from it by the Young–Dupré equation.", "method": "r²SCAN+rVV10 with PAW at 450 eV, in the DFT code. The learned potential PET-MAD searched for the face's reconstruction and the film's placing, and DFT relaxed the lowest that it found, with the ceramic's lower half held and the film's outer layers rigid. There is no dipole correction. Each material's crystal and surface energy, and an insulator's band edges, were calculated once beforehand, and aren't among this design's timed runs.", "check_against_measurements": {"summary": "This method failed its check. On 45 pairs that would react, changes in the work of adhesion were 1.3 J/m² from those of liquid drops, mostly read at second hand, where 0.45 was allowed and predicting none gives 0.94. Under half of the large changes had the right sign. The drops' works were divided by 0.78, for temperature. A real drop lies on the products of its reaction, while this film lies on the unreacted crystal. The angle was not scored, and the height and any barrier are unchecked.", "properties": {}}, "caution": "Some of these results are doubtful; see the notes after them.", "work_of_adhesion_J_per_m2": 2.54, "work_to_part_J_per_m2": 2.54, "work_to_part_before_sides_relax_J_per_m2": 4.33, "work_to_part_by_PET_MAD_J_per_m2": 2.3, "given_back_as_sides_relax_J_per_m2": {"film": 0.16, "ceramic": 1.63}, "contact_angle_degrees": 87, "metal_surface_energy_J_per_m2": 2.4, "ceramic_surface_energy_mean_of_both_faces_J_per_m2": 1.93, "first_layer_above_highest_ceramic_atom_angstrom": 1.3, "first_layer_to_nearest_ceramic_atom": {"Ti–O": {"least_angstrom": 2.04, "mean_angstrom": 2.2, "film_atoms": 10, "film_atoms_near_the_least": 10, "near_means_within_angstrom": 0.35}, "Ti–Y": {"least_angstrom": 2.91, "mean_angstrom": 3.31, "film_atoms": 10, "film_atoms_near_the_least": 5, "near_means_within_angstrom": 0.35}, "Ti–Al": {"least_angstrom": 2.81, "mean_angstrom": 3.2, "film_atoms": 10, "film_atoms_near_the_least": 5, "near_means_within_angstrom": 0.35}}, "in_the_top_angstrom_of_a_cell_of_the_bare_face": "4 O, 1 Y and 2 Al", "area_angstrom2": 76.1, "film_principal_strains": [0.0191, 0.0057], "angle_as_laid_between_film_shortest_in_plane_bond_and_face_shortest_repeat_degrees": 29.7, "k_mesh": [5, 2, 1], "electron_barrier_with_HSE06_edges_eV": 2.18, "ceramic_HSE06_gap_on_its_mesh_eV": 7.38, "barrier_range_over_the_middle_atoms_eV": 0.39, "barrier_definition": "The bulk's HSE06 conduction edge, lined up on the electrostatic potential at the slab's middle atoms, less the slab's r²SCAN+rVV10 Fermi level. The range is the span of those atoms' line-ups. That span is between single sites of a thin, relaxed slab, and isn't the mean's error. In 173 test designs the innermost atoms alone moved the mean by at most about 0.25 eV.", "bulk_HSE06_and_r2SCAN_edges_seconds_on_16_CPUs": 37, "crystals": ["YAlO₃ is indexed in Pnma, with a = 5.310 Å, b = 7.362 Å, c = 5.168 Å, as DFT relaxed it. It started from the Materials Project's entry mp-3792, which PET-MAD relaxed first."], "structure_relaxed_by_PET_MAD": {"cell_angstrom": [[0.0, 5.168, 0.0], [-14.724, 0.0, 0.0], [0.0, 0.0, 29.49]], "elements": ["O", "O", "O", "O", "Y", "Y", "O", "O", "Al", "Al", "Al", "Al", "O", "O", "Y", "Y", "O", "O", "O", "O", "O", "O", "O", "O", "Y", "Y", "O", "O", "Al", "Al", "Al", "Al", "O", "O", "Y", "Y", "O", "O", "O", "O", "O", "O", "O", "O", "Y", "Y", "O", "O", "Al", "Al", "Al", "Al", "O", "O", "Y", "Y", "O", "O", "O", "O", "O", "O", "O", "O", "Y", "Y", "O", "O", "Al", "Al", "Al", "Al", "O", "O", "Y", "Y", "O", "O", "O", "O", "Ti", "Ti", "Ti", "Ti", "Ti", "Ti", "Ti", "Ti", "Ti", "Ti", "Ti", "Ti", "Ti", "Ti", "Ti", "Ti", "Ti", "Ti", "Ti", "Ti", "Ti", "Ti", "Ti", "Ti", "Ti", "Ti", "Ti", "Ti", "Ti", "Ti", "Ti", "Ti", "Ti", "Ti", "Ti", "Ti", "Ti", "Ti", "Ti", "Ti"], "positions_angstrom": [[-7.246, 1.644, 5.5], [-14.608, 1.644, 5.5], [-3.8, 1.644, 5.5], [-11.162, 1.644, 5.5], [-1.842, 2.442, 6.146], [-9.204, 2.442, 6.146], [-5.522, 4.74, 6.19], [-12.885, 4.74, 6.19], [-14.622, 0.127, 6.499], [-7.26, 0.127, 6.499], [-3.785, 0.127, 6.499], [-11.147, 0.127, 6.499], [-1.841, 0.217, 6.425], [-9.203, 0.217, 6.425], [-5.522, 2.555, 6.552], [-12.885, 2.555, 6.552], [-3.39, 3.669, 7.439], [-10.752, 3.669, 7.439], [-0.292, 3.669, 7.439], [-7.655, 3.669, 7.439], [-4.002, 1.036, 8.054], [-11.364, 1.036, 8.054], [-7.042, 1.036, 8.054], [-14.404, 1.036, 8.054], [-1.841, 5.053, 8.748], [-9.203, 5.053, 8.748], [-5.522, 3.032, 8.93], [-12.884, 3.032, 8.93], [-14.692, 2.597, 9.038], [-7.33, 2.597, 9.038], [-3.714, 2.597, 9.038], [-11.076, 2.597, 9.038], [-1.841, 2.172, 9.087], [-9.203, 2.172, 9.087], [-5.522, 0.053, 9.427], [-12.884, 0.053, 9.427], [-0.323, 4.102, 10.169], [-7.685, 4.102, 10.169], [-3.358, 4.102, 10.169], [-10.72, 4.102, 10.169], [-7.037, 1.535, 10.668], [-14.432, 1.542, 10.693], [-3.976, 1.542, 10.694], [-11.37, 1.534, 10.668], [-1.841, 2.626, 11.394], [-9.202, 2.652, 11.401], [-5.502, 4.749, 11.684], [-12.904, 4.749, 11.685], [-0.021, -0.009, 11.746], [-7.392, 0.003, 11.724], [-3.66, -0.009, 11.744], [-11.013, 0.002, 11.723], [-1.841, 0.4, 11.873], [-9.203, 0.436, 11.862], [-5.527, 2.525, 12.021], [-12.879, 2.525, 12.018], [-3.35, 3.613, 12.944], [-10.75, 3.658, 12.815], [-0.331, 3.616, 12.946], [-7.653, 3.659, 12.817], [-3.956, 1.024, 13.355], [-11.331, 1.066, 13.3], [-7.074, 1.066, 13.301], [-14.45, 1.024, 13.354], [-1.842, 5.003, 14.098], [-9.203, 5.138, 14.153], [-5.543, 2.929, 14.343], [-12.858, 2.929, 14.339], [0.018, 2.433, 14.484], [-7.426, 2.552, 14.356], [-3.694, 2.433, 14.485], [-10.979, 2.552, 14.355], [-1.838, 2.166, 14.753], [-9.203, 2.256, 14.404], [-5.568, 5.138, 14.543], [-12.838, 5.136, 14.541], [-0.344, 4.802, 15.824], [-7.627, 4.077, 15.507], [-3.347, 4.791, 15.822], [-10.781, 4.08, 15.505], [-1.846, 5.924, 16.948], [-0.379, 8.442, 17.163], [-4.63, 5.766, 17.269], [-3.31, 8.438, 17.174], [-7.516, 5.486, 17.069], [-6.254, 7.984, 16.821], [-10.889, 5.485, 17.068], [-9.201, 7.914, 16.615], [-13.781, 5.766, 17.269], [-12.149, 7.982, 16.824], [-3.253, 6.554, 19.363], [-1.834, 9.293, 19.281], [-6.268, 6.518, 19.361], [-4.942, 9.042, 19.26], [-9.206, 6.435, 19.209], [-7.778, 8.935, 19.212], [-12.136, 6.514, 19.36], [-10.635, 8.939, 19.214], [-0.435, 6.566, 19.358], [-13.472, 9.038, 19.259], [-1.842, 5.6, 21.677], [-0.37, 8.184, 21.677], [-4.787, 5.6, 21.677], [-3.315, 8.184, 21.677], [-7.732, 5.6, 21.677], [-6.26, 8.184, 21.677], [-10.677, 5.6, 21.677], [-9.204, 8.184, 21.677], [-13.622, 5.6, 21.677], [-12.149, 8.184, 21.677], [-3.315, 6.461, 23.99], [-1.842, 9.045, 23.99], [-6.26, 6.461, 23.99], [-4.787, 9.045, 23.99], [-9.204, 6.461, 23.99], [-7.732, 9.045, 23.99], [-12.149, 6.461, 23.99], [-10.677, 9.045, 23.99], [-0.37, 6.461, 23.99], [-13.622, 9.045, 23.99]]}, "structure_relaxed_by_DFT": {"cell_angstrom": [[0.0, 5.168, 0.0], [-14.724, 0.0, 0.0], [0.0, 0.0, 29.49]], "elements": ["O", "O", "O", "O", "Y", "Y", "O", "O", "Al", "Al", "Al", "Al", "O", "O", "Y", "Y", "O", "O", "O", "O", "O", "O", "O", "O", "Y", "Y", "O", "O", "Al", "Al", "Al", "Al", "O", "O", "Y", "Y", "O", "O", "O", "O", "O", "O", "O", "O", "Y", "Y", "O", "O", "Al", "Al", "Al", "Al", "O", "O", "Y", "Y", "O", "O", "O", "O", "O", "O", "O", "O", "Y", "Y", "O", "O", "Al", "Al", "Al", "Al", "O", "O", "Y", "Y", "O", "O", "O", "O", "Ti", "Ti", "Ti", "Ti", "Ti", "Ti", "Ti", "Ti", "Ti", "Ti", "Ti", "Ti", "Ti", "Ti", "Ti", "Ti", "Ti", "Ti", "Ti", "Ti", "Ti", "Ti", "Ti", "Ti", "Ti", "Ti", "Ti", "Ti", "Ti", "Ti", "Ti", "Ti", "Ti", "Ti", "Ti", "Ti", "Ti", "Ti", "Ti", "Ti"], "positions_angstrom": [[-7.246, 1.644, 5.5], [-14.608, 1.644, 5.5], [-3.8, 1.644, 5.5], [-11.162, 1.644, 5.5], [-1.842, 2.442, 6.146], [-9.204, 2.442, 6.146], [-5.522, 4.74, 6.19], [-12.885, 4.74, 6.19], [-14.622, 0.127, 6.499], [-7.26, 0.127, 6.499], [-3.785, 0.127, 6.499], [-11.147, 0.127, 6.499], [-1.841, 0.217, 6.425], [-9.203, 0.217, 6.425], [-5.522, 2.555, 6.552], [-12.885, 2.555, 6.552], [-3.39, 3.669, 7.439], [-10.752, 3.669, 7.439], [-0.292, 3.669, 7.439], [-7.655, 3.669, 7.439], [-4.002, 1.036, 8.054], [-11.364, 1.036, 8.054], [-7.042, 1.036, 8.054], [-14.404, 1.036, 8.054], [-1.841, 5.053, 8.748], [-9.203, 5.053, 8.748], [-5.522, 3.032, 8.93], [-12.884, 3.032, 8.93], [-14.692, 2.597, 9.038], [-7.33, 2.597, 9.038], [-3.714, 2.597, 9.038], [-11.076, 2.597, 9.038], [-1.841, 2.172, 9.087], [-9.203, 2.172, 9.087], [-5.522, 0.053, 9.427], [-12.884, 0.053, 9.427], [-0.323, 4.102, 10.169], [-7.685, 4.102, 10.169], [-3.358, 4.102, 10.169], [-10.72, 4.102, 10.169], [-7.039, 1.535, 10.643], [-14.424, 1.543, 10.659], [-3.982, 1.543, 10.659], [-11.367, 1.535, 10.643], [-1.841, 2.635, 11.415], [-9.203, 2.657, 11.424], [-5.508, 4.755, 11.654], [-12.898, 4.755, 11.654], [-0.015, 0.004, 11.74], [-7.393, 0.015, 11.73], [-3.667, 0.004, 11.74], [-11.012, 0.016, 11.73], [-1.841, 0.417, 11.821], [-9.203, 0.447, 11.843], [-5.522, 2.529, 12.017], [-12.884, 2.529, 12.016], [-3.35, 3.642, 12.901], [-10.751, 3.673, 12.802], [-0.329, 3.643, 12.902], [-7.655, 3.673, 12.802], [-3.968, 1.058, 13.303], [-11.339, 1.088, 13.27], [-7.066, 1.088, 13.27], [-14.438, 1.059, 13.303], [-1.841, 5.049, 14.073], [-9.203, 5.182, 14.208], [-5.534, 2.97, 14.285], [-12.871, 2.97, 14.286], [-0.001, 2.478, 14.45], [-7.413, 2.591, 14.322], [-3.68, 2.48, 14.448], [-10.992, 2.591, 14.322], [-1.841, 2.145, 14.628], [-9.203, 2.266, 14.393], [-5.557, 5.168, 14.551], [-12.848, 5.168, 14.548], [-0.338, 4.653, 15.735], [-7.639, 4.075, 15.5], [-3.348, 4.648, 15.731], [-10.767, 4.076, 15.5], [-1.843, 5.809, 16.967], [-0.375, 8.368, 17.173], [-4.63, 5.75, 17.248], [-3.313, 8.368, 17.171], [-7.442, 5.465, 17.084], [-6.309, 8.018, 16.9], [-10.966, 5.465, 17.084], [-9.204, 7.962, 16.606], [-13.779, 5.75, 17.244], [-12.102, 8.017, 16.896], [-3.22, 6.558, 19.311], [-1.846, 9.303, 19.268], [-6.239, 6.522, 19.331], [-4.989, 9.022, 19.23], [-9.204, 6.441, 19.1], [-7.796, 8.9, 19.18], [-12.172, 6.522, 19.329], [-10.615, 8.898, 19.18], [-0.46, 6.552, 19.311], [-13.42, 9.025, 19.229], [-1.842, 5.623, 21.615], [-0.37, 8.207, 21.615], [-4.787, 5.623, 21.615], [-3.315, 8.207, 21.615], [-7.732, 5.623, 21.615], [-6.26, 8.207, 21.615], [-10.677, 5.623, 21.615], [-9.204, 8.207, 21.615], [-13.622, 5.623, 21.615], [-12.149, 8.207, 21.615], [-3.315, 6.484, 23.928], [-1.842, 9.068, 23.928], [-6.26, 6.484, 23.928], [-4.787, 9.068, 23.928], [-9.204, 6.484, 23.928], [-7.732, 9.068, 23.928], [-12.149, 6.484, 23.928], [-10.677, 9.068, 23.928], [-0.37, 6.484, 23.928], [-13.622, 9.068, 23.928]]}, "notes_on_the_results": {"warnings": ["The ceramic's top, from which the height is taken, is at its highest O, and 0.42 Å above the bare face's. Of the atoms in its outer 1 Å, 4 of 8 O have risen by 0.19 to 0.42 Å, 2 of 4 Al have risen by 0.14 Å, 2 of 8 O have sunk by 0.10 to 0.22 Å and 2 of 2 Y have sunk by 0.13 Å. The rest have kept their heights within 0.1 Å.", "By PET-MAD's energies of known phases, these two would react, by 0.15 eV an atom. This is their contact before any new phase has grown."]}, "run_times": ["search of a film's placings with PET-MAD (120 atoms): 89 s on 16 vCPUs (Intel Xeon).", "r²SCAN+rVV10 relaxation of a slab, 5 runs (40 to 120 atoms): 37 to 488 s each on 16 vCPUs (AMD EPYC, Intel Xeon).", "r²SCAN+rVV10 levels of a slab (120 atoms): 96 s on 16 vCPUs (AMD EPYC)."]}